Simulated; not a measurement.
{"formula": "YbAl3(BO3)4", "space_group": "R32", "property": "electric field gradients and quadrupole couplings", "method": {"name": "r²SCAN", "program": "dft", "known_error": "In our tests on 74 crystals, none a known magnet or with a U, 83 quadrupole couplings lay typically 10% from the measured ones, but small ones can be far off, and in four salts with nearly degenerate d orbitals Fe's Mössbauer splittings were mostly 1.6 to 3 times too large."}, "notes": ["The gradients are for atoms at rest. Vzz is the tensor's principal value of largest size. A coupling is the size of eQVzz/h, for the isotope's tabulated quadrupole moment Q (Stone, IAEA, INDC(NDS)-0833, 2021). A site's number counts its element's sites in the structure's order.", "Spin–orbit coupling is left out, which can move the gradients at and beside Yb. In our tests it moved some heavy elements' by next to nothing, and Bi's in Bi₂Se₃ by over half.", "The remaining notes are on the crystal's structure and ground state.", "r²SCAN binds trivalent Yb too weakly, by about 0.6 eV for each Yb atom beyond its usual error, and divalent YbCl₂ by 0.4, in our tests against measurement. It also puts Yb's filled 4f levels too high, which narrows the gap of a compound of divalent Yb or closes it.", "Beside the open 4f shell of trivalent Ce, Eu or Yb, the gap in r²SCAN usually opens at the 4f levels, and was 4 to 8 times too narrow in our tests on five oxides.", "r²SCAN can choose the wrong magnetic order, or give one to a crystal that really has none."], "caution": "Some of these results are doubtful; see the notes after them.", "values": {"sites": {"Yb": {"Vzz_1e21_V_per_m2": null}, "Al": {"Vzz_1e21_V_per_m2": -0.39, "asymmetry": 0.37, "isotope": "27Al", "quadrupole_coupling_size_MHz": 1.37, "highest_NQR_line_MHz": 0.402}, "B1": {"Vzz_1e21_V_per_m2": 2.99, "asymmetry": 0.0, "isotope": "11B", "quadrupole_coupling_size_MHz": 2.94, "highest_NQR_line_MHz": 1.47}, "B2": {"Vzz_1e21_V_per_m2": 2.86, "asymmetry": 0.06, "isotope": "11B", "quadrupole_coupling_size_MHz": 2.8, "highest_NQR_line_MHz": 1.4}, "O1": {"Vzz_1e21_V_per_m2": -8.41, "asymmetry": 0.65, "isotope": "17O", "quadrupole_coupling_size_MHz": 5.21, "highest_NQR_line_MHz": 1.46}, "O2": {"Vzz_1e21_V_per_m2": -6.33, "asymmetry": 0.86, "isotope": "17O", "quadrupole_coupling_size_MHz": 3.92, "highest_NQR_line_MHz": 1.06}, "O3": {"Vzz_1e21_V_per_m2": -6.57, "asymmetry": 0.83, "isotope": "17O", "quadrupole_coupling_size_MHz": 4.07, "highest_NQR_line_MHz": 1.11}}}, "structure": {"cell": {"a": 9.268, "c": 7.198}, "sites": [["Yb", "3a", 0, 0, 0], ["Al", "9d", 0.4443, 0, 0], ["B", "3b", 0, 0, 0.5], ["B", "9e", 0.5565, 0, 0.5], ["O", "9e", 0.1488, 0, 0.5], ["O", "9e", 0.4083, 0, 0.5], ["O", "18f", 0.033, 0.8168, 0.1866]], "relaxed_in": "r²SCAN", "starting_structure": "a measured one from the Crystallography Open Database"}, "ground_state": {"method": "r²SCAN", "program": "dft", "energy_above_hull_meV_per_atom": 0, "magnetic_order": "ferromagnetic", "kind_of_order_is_decided_in_this_method": false}, "notes_on_the_results": {"notes": ["In 10²¹ V/m², Vzz comes out as −10.2 (asymmetry 0.32) at Yb. That isn't given as a value, since the f shell may be partly filled, and this calculation can't be relied on for which of its orbitals are filled.", "By Löwdin's projections, Al's p orbital along the axis of Vzz holds 0.42 electrons, and the two across it 0.39 each on average. These counts move charge from anions to cations, so they compare only between sites with like neighbours, and to about 0.03 electron. In our tests an imbalance of under 0.2 electron followed the gradient poorly.", "The gradients are those of the magnetic state, whose order, uneven filling of the orbitals or slight distortion can give a site a gradient or an asymmetry that the structure's symmetry forbids. Where it makes a site's atoms differ, the largest is given. Vzz runs from −0.39 to −0.35 at Al, from −8.41 to −8.14 at O1 and from −6.33 to −6.08 at O2. An NQR line leaves out the hyperfine field of that order, which would split it.", "Where the asymmetry is near 1, Vzz's sign and axis say little.", "The remaining notes are on the crystal's structure and ground state.", "The magnetic order is undecided, since the lowest states are too close to rank with confidence.", "A distortion to a lower symmetry strains the crystal by up to 0.5% and shifts atoms by up to 0.05 Å, which is averaged out in the structure that is given."]}, "run_times": {"this_property": ["r²SCAN single point with electric field gradients (40 atoms, 108 k-points, spin-polarised): 2.6 min on 16 vCPUs (AMD EPYC).", "r²SCAN single point (40 atoms, 108 k-points, spin-polarised): 2.9 min on 16 vCPUs (AMD EPYC).", "Together these used 87 vCPU-minutes."]}}